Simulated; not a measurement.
{"formula": "CoCr2Se4", "space_group": "C2/m", "property": "band gap", "method": {"name": "HSE06, without phonons or spin–orbit coupling", "program": "dft", "known_error": "In our tests on 44 magnetic insulators of 3d metals, HSE06 missed the measured gap, mostly an edge of absorption, by 0.7 eV on average, and was usually too wide."}, "notes": ["Whether the gap is direct is judged in the zone of the magnetic cell, which is twice as large as the crystal's primitive cell and folds its bands.", "HSE06 can open a false gap in a magnetic chalcogenide, pnictide or intermetallic compound of V, Cr, Fe, Co or Ni that is really a metal, or make a real gap far too wide: in one of our tests three times the measured one.", "The remaining notes are on the crystal's structure and ground state.", "A real form can lie above another if it is made at high pressure or temperature. DFT can also misrank two forms, as r²SCAN puts rutile above anatase, and hcp Co above bcc.", "r²SCAN's large moments can open a gap in a chalcogenide or pnictide of Fe, Co or Ni that is really a metal, as FeSe is, though a real gap may also be over twice as wide.", "r²SCAN can choose the wrong magnetic order, or give one to a crystal that really has none."], "caution": "The crystal's structure or ground state is in some doubt; see the notes after the results.", "structure": {"cell": {"a": 13.138, "b": 3.648, "c": 6.288, "beta": 118.11}, "sites": [["Co", "2a", 0, 0, 0], ["Cr", "4i", 0.2562, 0, 0.2748], ["Se", "4i", 0.1212, 0, 0.4527], ["Se", "4i", 0.3663, 0, 0.0283]], "relaxed_in": "r²SCAN", "starting_structure": "a calculated one from the Materials Project"}, "values": {"band_gap_eV": 1.31, "gap_type": "indirect", "least_direct_gap_eV": 1.4}, "ground_state": {"method": "r²SCAN", "program": "dft", "energy_above_hull_meV_per_atom": 35, "band_gap_eV": 0.43, "magnetic_order": "antiferromagnetic"}, "notes_on_the_results": {"notes": ["The remaining notes are on the crystal's structure and ground state.", "The crystal lies 35 meV per atom above another structure of this formula, one from our own calculations in space group Fd-3m."]}, "run_times": {"this_property": ["HSE06 single point with band energies (14 atoms, 36 k-points, bands at 5 k-points, spin-polarised): 6.3 min on 16 vCPUs (AMD EPYC)."]}}